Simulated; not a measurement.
{"formula": "Rh4Pt5Cu", "space_group": "P4/mmm", "property": "relaxed structure and formation energy", "method": {"name": "r²SCAN", "program": "dft", "known_error": "On alloys and other crystals with few anions or none in our tests, it missed measured formation enthalpies by 0.05 eV per atom and volumes by 1.5% on average. Its competing phases and elements may have used any of our builds. Put on one zero, their energies agreed within 0.13 meV per atom in nine of ten, but about one magnetic run in fifty ended in another state."}, "notes": ["A learned potential took the relaxation's first steps, and DFT finished it. No distortion of lower symmetry was looked for, except any that an order of spins or orbitals brings, so the crystal may be unstable against one.", "The values with spin–orbit coupling rest on a further run, with no atom moved and the spins started along c. All the others leave it out.", "The hull is built from a list of measured and predicted phases of these elements, in the same method. Most of those were relaxed by a learned potential and then loosely by DFT, which in a few left the potential's cell as it was.", "In our tests the cohesive energies of 22 transition metals missed by 0.4 eV per atom on average, and a compound carries its elements' errors in proportion.", "The states at the Fermi level are averaged over about 0.1 eV.", "A label such as Rh1 counts that element's sites, in the structure's order.", "The formation energy is relative to fcc Rh, fcc Pt and fcc Cu.", "Our list of phases has no other structure of this formula, so none was compared.", "The magnetic orders were compared without spin–orbit coupling, which is strong on Rh, and can change which is lowest.", "r²SCAN can give a metal moments that are too large, or that the real one lacks, and can choose the wrong order."], "caution": "Some of these results are doubtful; see the notes after them.", "values": {"formation_energy_eV_per_atom": -0.049, "energy_above_hull_meV_per_atom": 22, "cohesive_energy_eV_per_atom": 5.46, "band_gap_eV": 0.0, "states_at_fermi_level_per_eV_per_atom": 1.17, "unenhanced_sommerfeld_coefficient_mJ_per_K2_per_mol_of_atoms": 2.76, "density_g_per_cm3": 16.77, "volume_Å3_per_atom": 14.36, "magnetic_order": "ferrimagnetic", "kind_of_order_is_decided_in_this_method": false, "net_moment_μB_per_formula_unit": 0.47, "formation_energy_with_spin_orbit_eV_per_atom": -0.054, "band_gap_with_spin_orbit_eV": 0.0, "states_at_fermi_level_with_spin_orbit_per_eV_per_atom": 1.28, "dimensions_of_bonding": 3, "is_polar": false, "nearest_neighbours_Å": {"Pt–Cu": 2.65, "Rh–Pt": 2.73, "Pt–Pt": 2.74}, "neighbours": {"Rh1": "8 Pt (4 at 2.74 and 4 at 2.75 Å) and 4 Rh at 2.74 Å [cuboctahedron]", "Rh2": "8 Pt (4 at 2.73 and 4 at 2.74 Å) and 4 Rh at 2.74 Å [cuboctahedron]", "Pt1": "4 Pt at 2.74 Å and 8 Rh at 2.75 Å [cuboctahedron]", "Pt2": "8 Rh (4 at 2.73 and 4 at 2.74 Å) and 4 Pt at 2.74 Å [cuboctahedron]", "Pt3": "4 Cu at 2.65 Å, 4 Pt at 2.74 Å and 4 Rh at 2.74 Å [cuboctahedron]", "Cu": "8 Pt at 2.65 Å and 4 Cu at 2.74 Å [cuboctahedron]"}, "shortest_distances_of_other_pairs_Å": {"Rh–Cu": 3.75}, "lowest_mixture_of_other_formulas": [{"formula": "Pt3Cu", "space_group": "Cmmm", "share_of_atoms": 0.4, "formation_energy_eV_per_atom": -0.141, "structure_is_from": "Alexandria"}, {"formula": "Rh3Pt", "space_group": "I4/mmm", "share_of_atoms": 0.4, "formation_energy_eV_per_atom": -0.023, "structure_is_from": "the Materials Project"}, {"formula": "RhPt", "space_group": "I4_1/amd", "share_of_atoms": 0.2, "formation_energy_eV_per_atom": -0.029, "structure_is_from": "Alexandria"}], "energy_above_that_mixture_meV_per_atom": 22}, "structure": {"cell": {"a": 2.739, "c": 19.146}, "sites": [["Rh", "2g", 0, 0, 0.1023], ["Rh", "2g", 0, 0, 0.3041], ["Pt", "1c", 0.5, 0.5, 0], ["Pt", "2h", 0.5, 0.5, 0.2033], ["Pt", "2h", 0.5, 0.5, 0.4055], ["Cu", "1b", 0, 0, 0.5]], "relaxed_in": "r²SCAN", "before_relaxation": {"source": "a calculated one from the Alexandria database", "space_group": "P4/mmm", "cell": {"a": 2.766, "c": 19.287}, "sites": [["Rh", "2g", 0, 0, 0.1018], ["Rh", "2g", 0, 0, 0.3028], ["Pt", "1c", 0.5, 0.5, 0], ["Pt", "2h", 0.5, 0.5, 0.2026], ["Pt", "2h", 0.5, 0.5, 0.4044], ["Cu", "1b", 0, 0, 0.5]]}}, "notes_on_the_results": {"notes": ["The magnetic order is undecided, since the lowest states are too close to rank with confidence."]}, "run_times": {"relaxation_and_ground_state": ["The learned potential PET-MAD, first guess at the structure, which DFT may not use (10 atoms): 15 s on 4 vCPUs (AMD EPYC).", "r²SCAN single point, 39 runs (10 atoms): from 10 s (242 k-points, light settings) to 62 s (242 k-points, spin-polarised, light settings) on 4 vCPUs (AMD EPYC), summing to 26 min.", "r²SCAN single point, 16 runs (spin-polarised): from 14 s (10 atoms, 676 k-points) to 86 s (20 atoms, 162 k-points, light settings) on 16 vCPUs, summing to 11 min.", "r²SCAN relaxation (10 atoms, 256 k-points, spin-polarised, 5 steps): 20 s on 16 vCPUs (AMD EPYC).", "r²SCAN single point, 6 runs (spin-polarised, light settings): from 58 s (20 atoms, 128 k-points) to 1.9 min (10 atoms, 242 k-points) on 16 vCPUs (AMD EPYC), summing to 8.2 min.", "r²SCAN single point with band energies (10 atoms, 676 k-points, bands at 177 k-points, spin-polarised): 32 s on 16 vCPUs (AMD EPYC).", "r²SCAN single point with density of states (10 atoms, 162 k-points, 1,296-point k-mesh for the density of states, spin-polarised): 17 s on 16 vCPUs (AMD EPYC).", "r²SCAN+SOC single point with density of states (10 atoms, 162 k-points, 1,296-point k-mesh for the density of states): 49 s on 16 vCPUs (AMD EPYC).", "Together these used 7.3 vCPU-hours."]}}